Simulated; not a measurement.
{"formula": "NaPmCr2O8", "space_group": "I-4m2", "property": "band gap", "method": {"name": "HSE06, without phonons or spin–orbit coupling", "program": "our DFT code", "known_error": "We have no test on chromates, and in our tests on 35 oxides of other early transition metals with wide gaps, HSE06 lay 1.0 eV above the measured edge of absorption on average."}, "notes": ["The chromate ion also absorbs light below this gap, by an excitation within the ion, so the gap is no edge of absorption.", "Real 4f levels can lie within the gap, and absorb light below it.", "The remaining notes are on the crystal's structure and ground state.", "Pm is calculated as trivalent, with its 4f electrons held in the core, so their moment and levels are left out. Its PAW file is pslibrary's, regenerated with an added f projector that was set by agreement with VASP."], "values": {"band_gap_eV": 3.58, "gap_type": "direct", "valence_top_at": "Γ", "conduction_bottom_at": "Γ", "least_direct_gap_eV": 3.58}, "structure": {"cell": {"a": 7.268, "c": 6.291}, "sites": [["Na", "2a", 0, 0, 0], ["Pm", "2c", 0, 0.5, 0.25], ["Cr", "2b", 0, 0, 0.5], ["Cr", "2d", 0, 0.5, 0.75], ["O", "8i", 0.1818, 0, 0.6537], ["O", "8i", 0.3235, 0, 0.0873]], "relaxed_in": "r²SCAN", "starting_structure": "a calculated one from the Alexandria database"}, "ground_state": {"method": "r²SCAN", "program": "our DFT code", "energy_above_hull_meV_per_atom": 0, "band_gap_eV": 2.51, "magnetic_order_without_4f_moments": "none"}, "run_times": {"this_property": ["Our DFT code, HSE06 single point (12 atoms, 4×4×4 k-mesh): 27 s on 16 vCPUs (Intel Xeon)."]}}